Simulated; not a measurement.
{"formula": "LiAgCuCl4", "space_group": "Imma", "property": "effective masses", "method": {"name": "r²SCAN without spin–orbit coupling or phonons, as the bare bands' conductivity masses, averaged over each edge's carriers at 300 K", "program": "The DFT code and BoltzTraP2 26.3.1", "known_error": "We have no test on magnets or on bands as narrow as its holes', whose masses depend strongly on the functional, and whose real carriers often hop as small polarons."}, "notes": ["A carrier's mass is the harmonic mean over directions.", "The distance to the next band is the least at one k-point, among the states within 0.1 eV of the edge.", "The moments are held in their order, which a real crystal may have lost at 300 K. Another order, even of nearly the same energy, can halve or double a heavy mass.", "Values are capped at 50 mₑ. A heavier mass is only rough, and the interpolation's noise can make it far too light.", "The remaining notes are on the crystal's structure and ground state.", "r²SCAN binds monovalent Cu in halides too weakly against divalent Cu and the metal, by 0.3 to 0.5 eV for each Cu atom in our tests against measurement. So it makes the real CuCl, CuBr and CuI unstable, and halides with less Cu too stable.", "r²SCAN can choose the wrong magnetic order, or give one to a crystal that really has none."], "caution": "Some of these results are doubtful; see the notes after them.", "structure": {"cell": {"a": 7.699, "b": 7.761, "c": 9.899}, "sites": [["Li", "4c", 0.25, 0.25, 0.25], ["Ag", "4e", 0, 0.25, 0.6385], ["Cu", "4a", 0, 0, 0], ["Cl", "8h", 0, 0.029, 0.2278], ["Cl", "8i", 0.2201, 0.25, -0.0029]], "relaxed_in": "r²SCAN", "starting_structure": "a calculated one from the Alexandria database"}, "values": {"electron_mass_mₑ": 1.4, "electron_masses_by_direction_mₑ": {"along a": 1.0, "along b": 1.7, "along c": 1.8}, "electron_density_of_states_mass_mₑ": 1.2, "effective_density_of_conduction_states_at_300_K_per_cm3": 3.1e+19, "distance_to_the_next_conduction_band_of_its_spin_eV": 0.09, "hole_mass_mₑ": 3.1, "hole_masses_by_direction_mₑ": {"along a": 1.9, "along b": 2.2, "along c": "over 50"}, "hole_density_of_states_mass_mₑ": 6.3, "effective_density_of_valence_states_at_300_K_per_cm3": 4e+20, "distance_to_the_next_valence_band_of_its_spin_eV": 0.0}, "ground_state": {"method": "r²SCAN", "program": "dft", "energy_above_hull_meV_per_atom": 37, "magnetic_order": "antiferromagnetic"}, "notes_on_the_results": {"notes": ["Holes: 1.92 mₑ along a, 2.20 along b and 130 along c, with a harmonic mean of 3.05. Their density-of-states mass, with all bands and valleys, is 6.32 mₑ. At the edge's own wavevector, the next band of its spin lies 0.04 eV lower. Among the states within 0.1 eV of the edge, that vertical distance falls to zero.", "The gap of these bands, 0.38 eV, is well under HSE06's, 1.93, but HSE06 can overstate the gaps of such compounds, so either may be the nearer.", "The magnetic cell is twice as large as the crystal's primitive cell. That folds the bands, so the next band can be the same one, brought from another wavevector.", "The remaining notes are on the crystal's structure and ground state.", "Without a U, the gap in r²SCAN of a compound with moments on an open d shell can be several times too narrow."]}, "run_times": {"this_property": ["r²SCAN single point with band energies, 8 runs (28 atoms, 150 k-points, spin-polarised): from 56 s (bands at 26 k-points) to 3.0 min (bands at 153 k-points) on 16 vCPUs, summing to 16 min.", "BoltzTraP2, band interpolation and Boltzmann transport (28 atoms, 22 bands, 421 irreducible k-points): 12 s on 4 vCPUs (AMD EPYC).", "Together these used 4.2 vCPU-hours."]}}